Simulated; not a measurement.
{"formula": "FePdPtAg", "space_group": "P4mm", "property": "magnetic moments under pressure", "method": {"name": "r²SCAN, from cells of slightly less and more volume with the shape and atoms relaxed, at 0 K", "program": "dft", "known_error": "In our tests of r²SCAN on three strongly magnetic metals, the net moment's fall with pressure was within 12% of the measured one in two of them, but three times too small in YFe₂, and in 29 crystals whose d ln m/d ln V was 1 or more, another meta-GGA found no magnetic order in half, and typically differed by a factor of two in the rest."}, "notes": ["The values leave out spin–orbit coupling.", "The remaining notes are on the crystal's structure and ground state.", "r²SCAN puts the magnetic metals Cr, Fe and Co too low in energy beside many of their compounds, so one that has been made can seem unstable, most of all where that element is among its competing phases.", "r²SCAN can give a metal moments that are too large, or that the real one lacks, and can choose the wrong order."], "values": {"log_moment_slope_with_log_volume": 0.15, "hydrostatic_bulk_modulus_GPa": 161}, "structure": {"cell": {"a": 2.878, "c": 7.298}, "sites": [["Fe", "1a", 0, 0, 0], ["Pd", "1b", 0.5, 0.5, 0.2241], ["Pt", "1b", 0.5, 0.5, 0.7802], ["Ag", "1a", 0, 0, 0.4987]], "relaxed_in": "r²SCAN", "starting_structure": "a calculated one from the Alexandria database"}, "ground_state": {"method": "r²SCAN", "program": "dft", "energy_above_hull_meV_per_atom": 33, "magnetic_order": "ferromagnetic"}, "notes_on_the_results": {"notes": ["With 2% less and more volume (steps of 0.02 in ln V), and the shape and atoms relaxed, in the same magnetic order, the pressure changes by +3.39 and −3.06 GPa, which is a bulk modulus of 161 GPa. Each 1% of volume changes a by 0.36% and c by 0.27%.", "The integral of the spin density's size, which is 1.09 μB per atom, changes by −0.33% when squeezed and by +0.29% when stretched, so d ln m/d ln V is 0.15. The net moment changes by −0.011 and +0.010 μB per formula unit."]}, "run_times": {"this_property": ["r²SCAN relaxation in a fixed cell, 7 runs (4 atoms, 3,468 k-points, spin-polarised): from 30 s (2 steps) to 59 s (4 steps) on 16 vCPUs (Intel Xeon), summing to 4.5 min."]}}